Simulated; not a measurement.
{"formula": "Pr2TiO5", "space_group": "Pnma", "property": "band gap under pressure", "method": {"name": "r²SCAN, from cells of slightly less and more volume with the shape and atoms relaxed, at 0 K", "program": "our DFT code", "known_error": "In our tests of r²SCAN on nine mostly stiff crystals without moments, the gap's dE/d ln V was on average 1.0 eV from the measured one and its dE/dP 7 meV per GPa, though a soft crystal's error per GPa can be many times that; none of those tests used our PAW files with 4f in the core."}, "notes": ["With 4f held in the core, the band edges are those of the other electrons, and the real crystal may have a 4f level between them.", "The remaining notes are on the crystal's structure and ground state.", "Pr is calculated as trivalent, with its 4f electrons held in the core, so their moment and levels are left out. Its PAW file is pslibrary's, regenerated with an added f projector that was set by agreement with VASP.", "Pr's filled 4f level can really lie above the anions' bands, and narrow the gap greatly.", "The gap in r²SCAN is usually too narrow, unless a real 4f level lies inside it."], "values": {"gap_slope_with_pressure_meV_per_GPa": 11.4, "gap_slope_with_log_volume_eV": -1.51, "least_direct_gap_slope_with_log_volume_eV": -1.59, "hydrostatic_bulk_modulus_GPa": 133}, "structure": {"cell": {"a": 10.866, "b": 3.878, "c": 11.531}, "sites": [["Pr", "4c", 0.1031, 0.25, 0.2186], ["Pr", "4c", 0.138, 0.25, 0.5562], ["Ti", "4c", 0.1852, 0.25, 0.8744], ["O", "4c", 0.0264, 0.25, 0.8392], ["O", "4c", 0.2229, 0.25, 0.0338], ["O", "4c", 0.2641, 0.25, 0.3772], ["O", "4c", 0.2695, 0.25, 0.7299], ["O", "4c", 0.4907, 0.25, 0.1036]], "relaxed_in": "r²SCAN", "starting_structure": "a calculated one from the Materials Project"}, "ground_state": {"method": "r²SCAN", "program": "our DFT code", "energy_above_hull_meV_per_atom": 0, "band_gap_eV": 3.87, "magnetic_order_without_4f_moments": "none"}, "notes_on_the_results": {"notes": ["With 2% less and more volume (steps of 0.02 in ln V), and the shape and atoms relaxed, the pressure changes by +2.79 and −2.53 GPa, which is a bulk modulus of 133 GPa. Each 1% of volume changes a by 0.42%, b by 0.26% and c by 0.32%.", "The r²SCAN gap changes by +33 meV when squeezed and by −28 meV when stretched, so dE/d ln V is −1.51 eV and dE/dP is 11.4 meV per GPa.", "The least direct gap changes by +33 meV when squeezed and by −31 meV when stretched, so its dE/d ln V is −1.59 eV and its dE/dP is 12.0 meV per GPa."]}, "run_times": {"this_property": ["Our DFT code, r²SCAN relaxation in a fixed cell, 6 runs (32 atoms, 90 k-points): from 26 s (4 steps) to 46 s (6 steps) on 16 vCPUs (AMD EPYC), summing to 3.6 min.", "Our DFT code, r²SCAN single point with band energies, 3 runs (32 atoms, 20 k-points): from 11 s (bands at 25 k-points) to 17 s (bands at 26 k-points) on 16 vCPUs (AMD EPYC), summing to 41 s.", "Together these used 69 vCPU-minutes."]}}